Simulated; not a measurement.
{"material": "amorphous SiO₂/largely crystalline HfO₂ with an oxide layer of 75% Ti and 25% Pm", "family": "dipole layers between amorphous silica and largely crystalline hafnia", "design": {"dopant": "Ti", "codopant": "Pm", "share": 25}, "added_cations_1e14_per_cm2": {"Pm": 1.81, "Ti": 5.44}, "method": "Learned potentials made this structure. NEP89 quenched the two films, and PET-MAD relaxed them, and then, with every mass set to 25 u, melted the middle of the stack at 5000 K, held it at 3200 K for 4.5 ps, cooled it to 1400 K in 9 ps and then to 100 K, and relaxed it. r²SCAN in our DFT code at 500 eV (PAW, Γ point, dipole correction) then relaxed it for up to 12 steps, towards 0.12 eV/Å. Atoms tagged 0 stayed where the potentials put them, and those tagged 2 moved as one body. The undoped stacks' and crystalline oxides' values were calculated beforehand in our DFT code, with the same PAW files. A threshold shift is the vacuum step of a blank, which is the same stack with a layer of HfO₂, less this stack's. The learned potential is poor for open 4f shells, so it melted La in place of Pm, and only the DFT relaxation tells the two apart. There Pm is trivalent, with its 4f electrons held in the core, so their levels are left out of the gap.", "check_against_measurements": "This method missed its check: for six elements, differences between mean shifts were 0.32 V off, where 0.25 was allowed and predicting no change gives 0.44. That supports a large change's direction, and not its size. The other quantities are unchecked. No measured shift was compared for Pm. Measured with Ti alone, in other stacks: about +0.25 V for 1 nm of its oxide (Maeng et al., Applied Physics Letters 96, 082905, 2010).", "limits": "There is no silicon channel, gate metal or fixed charge, and the layer was put at the interface by hand. The potentials have no explicit long-range electrostatics. PET-MAD's energies favour large dipoles more than r²SCAN's do, so it probably exaggerates differences between layers. The slab's free faces can set its gap. The melt's height is fixed by an assumed volume for each oxide, which the added thickness mostly repeats.", "note": "This is one small glass. Its step scatters from glass to glass by 0.6 to 1.2 V, depending on the layer, so only the mean of many is a prediction. A state's shares are as our DFT code divides it among the atoms, and another division would give other shares.", "caution": "Some of these results are doubtful; see the notes after them.", "zero_of_the_shifts": "The blank only adds HfO₂ to HfO₂, which should shift nothing, yet its vacuum step lies 0.26 ± 0.05 V from that of the stack with no layer, for an unknown cause. So the zero of these shifts is unsure by about that much, and those from the blank were mostly more negative than the measured ones. This layer's mean shift is negative from the blank and positive from the stack with no layer, so the calculation doesn't show which way it moves a threshold.", "threshold_shift_of_all_cells_V": {"mean": -0.133, "standard_error": 0.073, "cells": 127, "mean_from_the_stack_with_no_layer": 0.135}, "r2SCAN": {"vacuum_step_hafnia_less_silica_eV": -1.889, "slab_gap_eV": 2.684, "highest_filled_state_shares": {"Si": 0.03, "O": 0.96, "Hf": 0.0, "Ti": 0.0, "Pm": 0.0}, "lowest_empty_state_shares": {"Si": 0.0, "O": 0.19, "Hf": 0.03, "Ti": 0.78, "Pm": 0.0}, "threshold_shift_V": 1.268, "largest_force_left_eV_per_angstrom": 0.061, "dopants": {"Pm": {"effective_coordination_number": 5.89, "oxygen_bond_angstrom": 2.374, "share_of_its_oxygens_on_Si": 0.46, "share_of_its_oxygens_on_Hf": 0.38}, "Ti": {"effective_coordination_number": 4.34, "oxygen_bond_angstrom": 1.864, "share_of_its_oxygens_on_Si": 0.35, "share_of_its_oxygens_on_Hf": 0.48}}, "Si_O_Si_bridges": 42, "oxygens_on_one_Si": 13, "O_O_bonds": 0}, "structure_from_the_learned_potentials": {"cell_angstrom": [10.5, 10.5, 29.0], "elements": "Si O O Si Si O O O O Si O O O Si O Si O Si O O O O Si O Si Si Si Si O O Si O O O Si Si Si Si O O O O Si O O O Si O O O O O O O O Si O O O O O O O O O Si O Si O Si O Si O O O Hf O O Hf O Hf Hf Hf O O Hf Hf O Hf O O O Hf O Hf O O O O O Hf Hf O O Hf O Hf O O O O O O Hf Hf O O Hf O O O O O Hf O Hf O O O Hf O Hf O O O Hf Hf O O Hf O O O O O Ti O Pm Ti O O Ti O O O Ti O O Pm O O Ti O O O Ti O", "tags": "01111010111010101101110001110011001101001000010100111111110111100010000121221121212121122221121111212221221111211112212212112222221221121211212111111111111111111111111", "positions_angstrom": [[6.169, 8.598, 8.404], [2.93, 10.188, 11.265], [9.877, 3.184, 9.603], [1.794, 9.107, 11.651], [9.468, 6.093, 15.35], [3.147, 6.063, 6.645], [1.614, 7.605, 11.082], [7.966, 6.501, 5.901], [5.332, 8.179, 9.726], [9.494, 9.83, 10.745], [8.611, 5.148, 14.336], [3.481, 0.656, 8.064], [6.756, 4.191, 12.525], [1.668, 5.991, 7.335], [6.414, 8.845, 12.074], [1.436, 3.488, 6.036], [3.178, 6.631, 14.071], [2.642, 3.115, 14.92], [7.749, 8.847, 8.595], [0.404, 6.514, 14.571], [5.113, 1.082, 10.102], [1.978, 8.806, 13.282], [9.06, 3.06, 6.381], [9.16, 4.525, 7.026], [2.323, 1.757, 8.252], [9.412, 4.321, 10.637], [6.462, 4.829, 11.062], [1.522, 6.18, 10.324], [2.502, 4.258, 5.022], [5.231, 5.897, 5.245], [9.067, 8.096, 9.143], [7.876, 4.756, 10.239], [0.892, 1.212, 8.774], [1.892, 6.64, 8.814], [5.5, 7.801, 11.273], [8.151, 3.926, 13.334], [6.396, 6.218, 6.388], [3.473, 8.136, 13.529], [6.425, 4.864, 7.326], [9.197, 1.808, 7.415], [0.358, 9.85, 11.713], [5.918, 7.503, 7.244], [6.14, 3.351, 6.749], [2.119, 2.193, 6.7], [5.834, 2.175, 7.818], [2.974, 2.972, 9.166], [3.899, 4.96, 5.672], [4.287, 9.22, 14.358], [10.445, 3.09, 5.441], [4.702, 3.563, 6.0], [7.786, 2.671, 14.269], [3.472, 2.721, 11.7], [0.042, 5.515, 10.548], [9.315, 3.789, 12.186], [6.149, 6.362, 11.37], [3.56, 3.775, 10.464], [5.148, 4.195, 10.324], [9.098, 0.749, 9.966], [7.493, 2.953, 5.866], [2.658, 5.096, 10.771], [8.78, 8.256, 10.788], [10.271, 9.163, 9.254], [1.566, 2.784, 16.142], [9.209, 6.753, 8.232], [0.376, 6.528, 6.414], [5.028, 0.92, 8.483], [8.608, 10.319, 12.277], [9.854, 1.72, 8.897], [5.696, 10.062, 7.983], [9.309, 6.097, 6.784], [1.32, 4.409, 7.395], [1.897, 5.836, 14.738], [7.369, 10.03, 22.16], [7.417, 0.459, 18.354], [2.116, 2.294, 23.925], [5.62, 3.665, 22.45], [9.404, 6.079, 19.601], [2.305, 10.093, 16.444], [3.871, 6.249, 23.553], [4.207, 3.356, 18.411], [2.119, 3.664, 22.452], [5.599, 9.897, 18.619], [9.119, 8.916, 22.453], [5.592, 0.856, 20.126], [5.622, 5.104, 23.976], [7.362, 1.91, 19.909], [0.449, 7.348, 19.894], [7.368, 7.504, 21.968], [0.371, 6.251, 23.553], [0.366, 7.503, 21.968], [9.119, 7.545, 23.926], [5.754, 8.573, 20.216], [2.192, 9.843, 18.399], [5.621, 10.354, 23.976], [4.024, 0.232, 15.662], [4.426, 5.869, 17.921], [2.08, 6.2, 19.572], [8.998, 3.37, 20.251], [2.116, 7.544, 23.928], [10.138, 0.63, 15.341], [2.118, 8.915, 22.454], [7.371, 6.25, 23.552], [3.864, 7.503, 21.969], [9.169, 0.796, 20.168], [0.37, 1.001, 23.55], [0.369, 10.028, 22.162], [0.4, 2.035, 19.902], [7.269, 5.644, 18.43], [2.135, 3.302, 20.319], [6.124, 4.542, 16.372], [0.366, 2.252, 21.966], [5.516, 0.852, 12.828], [0.247, 3.323, 18.39], [8.944, 4.409, 18.355], [7.392, 7.136, 19.787], [9.119, 10.354, 23.976], [3.863, 2.252, 21.967], [6.961, 2.762, 16.096], [0.371, 4.78, 22.163], [2.12, 10.353, 23.977], [3.854, 3.995, 15.548], [5.617, 2.295, 23.922], [3.834, 8.585, 18.444], [3.853, 7.204, 19.84], [2.122, 5.102, 23.978], [3.87, 1.001, 23.551], [9.117, 2.295, 23.922], [3.87, 4.779, 22.163], [5.617, 7.545, 23.924], [9.12, 3.666, 22.45], [3.981, 0.606, 18.17], [7.37, 1.002, 23.549], [3.869, 10.028, 22.163], [5.607, 9.482, 16.618], [2.135, 8.635, 20.35], [5.619, 8.916, 22.452], [3.866, 1.998, 19.83], [7.365, 2.255, 21.966], [5.7, 3.41, 20.365], [9.11, 9.868, 18.736], [9.121, 5.104, 23.976], [9.039, 8.576, 20.304], [7.37, 4.781, 22.16], [2.391, 5.997, 16.261], [7.458, 9.554, 14.674], [4.674, 5.613, 16.098], [5.559, 6.03, 20.124], [2.209, 4.468, 17.959], [0.002, 1.834, 16.567], [7.513, 8.4, 18.084], [7.131, 3.189, 18.315], [4.179, 1.043, 11.634], [3.136, 1.667, 14.422], [5.801, 7.017, 15.53], [1.834, 4.319, 14.101], [6.906, 8.316, 16.043], [0.353, 8.666, 18.368], [8.745, 7.546, 15.528], [9.969, 9.297, 14.127], [9.789, 5.407, 16.769], [5.564, 1.492, 15.989], [5.691, 4.567, 18.817], [4.094, 7.845, 12.064], [0.134, 0.706, 18.087], [8.947, 2.761, 16.731], [6.952, 10.214, 13.027], [2.075, 0.843, 19.804]]}, "structure_after_r2SCAN": {"cell_angstrom": [10.5, 10.5, 29.0], "elements": "Si O O Si Si O O O O Si O O O Si O Si O Si O O O O Si O Si Si Si Si O O Si O O O Si Si Si Si O O O O Si O O O Si O O O O O O O O Si O O O O O O O O O Si O Si O Si O Si O O O Hf O O Hf O Hf Hf Hf O O Hf Hf O Hf O O O Hf O Hf O O O O O Hf Hf O O Hf O Hf O O O O O O Hf Hf O O Hf O O O O O Hf O Hf O O O Hf O Hf O O O Hf Hf O O Hf O O O O O Ti O Pm Ti O O Ti O O O Ti O O Pm O O Ti O O O Ti O", "tags": "01111010111010101101110001110011001101001000010100111111110111100010000121221121212121122221121111212221221111211112212212112222221221121211212111111111111111111111111", "positions_angstrom": [[6.169, 8.598, 8.404], [3.065, 10.094, 11.349], [9.92, 3.198, 9.536], [1.902, 9.033, 11.672], [9.684, 5.792, 15.286], [3.147, 6.063, 6.645], [1.644, 7.555, 11.077], [7.966, 6.501, 5.901], [5.31, 8.111, 9.684], [9.597, 9.808, 10.705], [8.694, 5.02, 14.259], [3.481, 0.656, 8.064], [6.821, 4.106, 12.506], [1.668, 5.991, 7.335], [6.405, 8.83, 11.945], [1.436, 3.488, 6.036], [3.263, 6.399, 14.052], [2.942, 2.739, 14.817], [7.749, 8.847, 8.595], [0.622, 6.103, 14.519], [5.122, 1.065, 10.108], [2.048, 8.63, 13.292], [9.06, 3.06, 6.381], [9.16, 4.525, 7.026], [2.323, 1.757, 8.252], [9.449, 4.302, 10.588], [6.507, 4.77, 11.052], [1.55, 6.137, 10.314], [2.502, 4.258, 5.022], [5.231, 5.897, 5.245], [9.084, 8.104, 9.119], [7.903, 4.694, 10.207], [0.892, 1.212, 8.774], [1.892, 6.64, 8.814], [5.517, 7.712, 11.218], [8.241, 3.808, 13.256], [6.396, 6.218, 6.388], [3.524, 7.893, 13.498], [6.425, 4.864, 7.326], [9.197, 1.808, 7.415], [0.464, 9.786, 11.69], [5.918, 7.503, 7.244], [6.14, 3.351, 6.749], [2.119, 2.193, 6.7], [5.834, 2.175, 7.818], [2.992, 2.956, 9.172], [3.899, 4.96, 5.672], [4.463, 8.902, 14.3], [10.445, 3.09, 5.441], [4.702, 3.563, 6.0], [7.992, 2.5, 14.155], [3.529, 2.654, 11.716], [0.058, 5.507, 10.531], [9.391, 3.707, 12.108], [6.262, 6.321, 11.344], [3.585, 3.723, 10.485], [5.168, 4.162, 10.345], [9.142, 0.75, 9.998], [7.493, 2.953, 5.866], [2.671, 5.044, 10.772], [8.887, 8.222, 10.771], [10.284, 9.186, 9.186], [1.915, 2.348, 16.065], [9.209, 6.753, 8.232], [0.376, 6.528, 6.414], [5.028, 0.92, 8.483], [8.713, 10.224, 12.256], [9.854, 1.72, 8.897], [5.696, 10.062, 7.983], [9.309, 6.097, 6.784], [1.32, 4.409, 7.395], [2.114, 5.456, 14.731], [7.752, 9.368, 22.055], [7.794, -0.09, 18.25], [2.498, 1.632, 23.82], [6.002, 3.004, 22.345], [9.796, 5.493, 19.496], [2.591, 9.723, 16.38], [4.254, 5.587, 23.448], [4.559, 2.809, 18.32], [2.502, 3.002, 22.348], [5.979, 9.317, 18.528], [9.501, 8.254, 22.348], [5.964, 0.251, 20.019], [6.005, 4.442, 23.871], [7.737, 1.328, 19.791], [0.825, 6.761, 19.78], [7.75, 6.842, 21.864], [0.754, 5.589, 23.448], [0.749, 6.841, 21.863], [9.502, 6.883, 23.821], [6.105, 7.961, 20.125], [2.56, 9.28, 18.281], [6.004, 9.692, 23.871], [4.316, -0.12, 15.625], [4.727, 5.35, 17.893], [2.427, 5.595, 19.426], [9.38, 2.748, 20.146], [2.499, 6.882, 23.823], [10.428, 0.145, 15.195], [2.501, 8.253, 22.349], [7.754, 5.588, 23.447], [4.247, 6.841, 21.864], [9.548, 0.184, 20.091], [0.752, 0.339, 23.446], [0.752, 9.366, 22.057], [0.759, 1.49, 19.768], [7.627, 5.078, 18.408], [2.52, 2.691, 20.203], [6.429, 4.076, 16.412], [0.748, 1.59, 21.861], [5.721, 0.813, 12.805], [0.644, 2.864, 18.307], [9.328, 3.876, 18.248], [7.739, 6.582, 19.696], [9.502, 9.692, 23.871], [4.245, 1.59, 21.862], [7.314, 2.336, 16.015], [0.754, 4.118, 22.058], [2.503, 9.691, 23.872], [4.169, 3.584, 15.481], [5.999, 1.633, 23.817], [4.207, 8.039, 18.332], [4.2, 6.614, 19.715], [2.505, 4.44, 23.873], [4.252, 0.339, 23.446], [9.499, 1.633, 23.817], [4.252, 4.117, 22.058], [6.0, 6.883, 23.819], [9.502, 3.004, 22.345], [4.373, 0.078, 18.039], [7.753, 0.34, 23.444], [4.251, 9.366, 22.058], [5.913, 9.05, 16.502], [2.529, 8.004, 20.253], [6.001, 8.254, 22.347], [4.235, 1.41, 19.709], [7.747, 1.593, 21.861], [6.087, 2.79, 20.254], [9.479, 9.316, 18.637], [9.503, 4.442, 23.871], [9.4, 7.974, 20.187], [7.753, 4.119, 22.055], [2.606, 5.497, 16.26], [7.653, 9.153, 14.502], [5.016, 5.153, 16.078], [5.897, 5.422, 20.065], [2.622, 3.895, 17.866], [0.361, 1.309, 16.429], [7.773, 7.872, 17.991], [7.516, 2.643, 18.209], [4.286, 0.987, 11.701], [3.44, 1.299, 14.286], [6.092, 6.559, 15.457], [2.126, 3.953, 14.047], [7.183, 7.908, 15.899], [0.737, 8.139, 18.296], [9.079, 7.301, 15.49], [9.996, 8.974, 13.878], [9.924, 4.984, 16.649], [5.949, 1.053, 15.83], [6.048, 4.017, 18.74], [4.12, 7.641, 12.015], [0.429, 0.22, 17.977], [9.327, 2.263, 16.585], [7.057, 10.078, 12.98], [2.43, 0.253, 19.671]]}, "notes_on_the_results": {"known_limit": "Where our DFT code holds a lanthanide's 4f shell in the core, it uses pslibrary's PAW files with an added f projector. That projector was set by agreement with VASP, so a repeat in VASP isn't wholly independent. "}, "run_times": ["melt and quench of 2 cells with the learned potential PET-MAD, 64 runs (167 atoms): 2,032 to 8,424 s each on 4 vCPUs (AMD EPYC, Intel Xeon).", "r²SCAN relaxation in our DFT code, 128 runs (167 atoms): 123 to 1,285 s each on 16 vCPUs (AMD EPYC, Intel Xeon).", "HSE06 single point in our DFT code, 4 runs (167 atoms): 502 to 1,219 s each on 16 vCPUs (AMD EPYC, Intel Xeon)."]}